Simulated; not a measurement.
{"formula": "SrLaPSe", "space_group": "R3m", "property": "large polarons", "method": {"name": "r²SCAN+rVV10, by Fröhlich's model and Feynman's solution of it, from the band masses, the Born charges and the vibrations at Γ, with the response to a field in r²SCAN", "program": "dft", "known_error": "In our tests on six simple semiconductors and halides, the electrons' coupling lay within 20% of the value that follows from measurements in five (listed by Devreese, arXiv:cond-mat/0004497) and was half of it in CuCl (whose measured phonon we took from memory), and holes, edges of d or f bands and compounds of Pb, Bi or Po weren't tested."}, "notes": ["Spin–orbit coupling is left out. Where an edge is made of the levels of Se, other than s levels, it can change that carrier's mass severalfold, and the other values change with the mass.", "Masses are in electron masses, at the polar phonons' energy from each band edge, and α is the Fröhlich coupling. The model leaves out short-range forces, which can trap a carrier whatever its α.", "Here k is in the reciprocal vectors of the cell that is given.", "The remaining notes are on the crystal's structure and ground state.", "The gap in r²SCAN+rVV10 is typically 20 to 30% too narrow, by our tests."], "caution": "Some of these results are doubtful; see the notes after them.", "values": {"electron_frohlich_coupling": 1.11, "electron_polaron_binding_meV": 35, "electron_polaron_mass_m_e": 0.49, "hole_frohlich_coupling": 1.5, "hole_polaron_binding_meV": 47, "hole_polaron_mass_m_e": 1.1, "mean_longitudinal_polar_phonon_meV": 31}, "structure": {"cell": {"a": 4.346, "c": 21.43}, "sites": [["Sr", "3a", 0, 0, 0], ["La", "3a", 0, 0, 0.4901], ["P", "3a", 0, 0, 0.7523], ["Se", "3a", 0, 0, 0.2444]], "relaxed_in": "r²SCAN+rVV10", "starting_structure": "a calculated one from the Alexandria database"}, "ground_state": {"method": "r²SCAN+rVV10", "program": "dft", "energy_above_hull_meV_per_atom": 65, "magnetic_order": "none"}, "notes_on_the_results": {"notes": ["ε∞ is 7.36 and ε₀ is 17.6, and 1/ε∞ − 1/ε₀, as a mean over directions, is 0.0790. The longitudinal polar modes that screen most lie between 19 and 36 meV.", "Electrons, at the zone-boundary point k = (0, 0.5, 1): the conductivity mass is 0.39, and α uses ⟨√m⟩² = 0.44. Summed over the polar modes, α is 1.11, and with a mean phonon of 31 meV the length √(ħ/2mω) is 16.9 Å. The polaron is bound by 34.6 meV, and its mass is 0.49. With the band's anisotropy, the coupling is taken to add to the polaron's mass as α = 1.29 would in a round band. By direction and band, the masses run from about 0.27 to 1.5 or more, so one mass stands for them only roughly.", "Holes, at Γ: the conductivity mass is 0.82, and α uses ⟨√m⟩² = 0.80, over 2 bands. Summed over the polar modes, α is 1.50, and with a mean phonon of 31 meV the length √(ħ/2mω) is 12.5 Å. The polaron is bound by 46.9 meV, and its mass is 1.1. The bands' mixing, which is left out, would make the polaron heavier.", "With so narrow a calculated gap, ε∞ and a light band's mass can be far off, and the polarons' values with them."]}, "run_times": {"this_property": ["r²SCAN+rVV10 finite-difference Γ-point phonons with their ground state (4 atoms, 196 k-points): 20 s on 16 vCPUs (Intel Xeon).", "r²SCAN DFPT permittivity and Born charges with their ground state (4 atoms, 196 k-points, further k-points of its own for the field's response): 64 s on 4 vCPUs (Intel Xeon).", "r²SCAN+rVV10 single point with band energies, 2 runs (4 atoms, 108 k-points): 10 s (bands at 98 k-points) and 10 s (bands at 56 k-points) on 4 vCPUs (Intel Xeon).", "Together these used 11 vCPU-minutes."]}}